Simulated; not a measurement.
{"formula": "Sc2Pt2Ge3", "space_group": "Cmcm", "property": "optical response and colour of a metal", "method": {"name": "r²SCAN", "program": "dft", "known_error": "In our tests on 21 metals, its reflectance near 633 nm missed the measured one by 4 percentage points in the median, but by 19 to 28 in copper, TiN and AuAl₂, and in an earlier test by 38 in VN."}, "notes": ["The spectrum is that of independent particles, without local fields or spin–orbit coupling. The free electrons' damping isn't calculated, but taken as 0.1 eV. The transitions between bands are smeared by 0.1 eV, and their lifetimes, which would smooth peaks and dips, are left out.", "A reflectance is a flat surface's at normal incidence, and the colour is that of its mirror reflection in daylight. They and ε are means over polarisations. The film is free-standing and has that mean ε, and the sunlight is AM1.5G. The sphere is far smaller than the wavelength, and a value for a range is a mean over photon energy.", "The lowest plasmon is taken as the first energy at which ε₁ rises through zero with an ε₂ under 2, or under 5 if that zero is sharp. The strongest peak of energy loss can lie far higher. Over 8 eV ε₁ often grazes zero, so the plasmon can be many eV wide, and another zero could have counted. Its energy hasn't been tested against measurement."], "values": {"unscreened_plasma_energy_of_free_electrons_eV": 2.39, "least_unscreened_plasma_energy_over_polarisations_eV": 1.78, "polarisation_of_plasmon_and_onset": "along a", "lowest_plasmon_eV": 17.28, "interband_onset_eV": null, "reflectance_percent": {"450 nm": 49, "550 nm": 48, "633 nm": 52, "650 nm": 52}, "permittivity_at_633_nm": {"ε1": 7.1, "ε2": 24}, "interband_ε2": {"0.5 eV": 40, "0.75 eV": 25, "1 eV": 22, "1.25 eV": 20, "1.5 eV": 20, "2 eV": 23, "3 eV": 18, "5 eV": 9.2}, "colour_CIELAB": {"L*": 75, "a*": 2, "b*": 0, "C*": 2}, "sunlight_absorbed_by_an_opaque_piece_percent": 49, "daylight_through_a_10_nm_film_percent": 22, "width_of_hyperbolic_range_eV": 0.0, "absorption_of_a_small_sphere_in_water_um2_per_um3": {"400 to 700 nm": 12, "700 to 1350 nm": 4.8}, "mean_interband_ε2_from_800_to_2500_nm": 24}, "structure": {"cell": {"a": 4.038, "b": 17.59, "c": 6.949}, "sites": [["Sc", "4c", 0, 0.0521, 0.25], ["Sc", "4c", 0, 0.8463, 0.25], ["Pt", "8f", 0, 0.3071, 0.5444], ["Ge", "4c", 0, 0.2235, 0.25], ["Ge", "8f", 0, 0.4379, 0.0689]], "relaxed_in": "r²SCAN", "starting_structure": "a guess, made by putting other elements into a known structure and scaling its cell"}, "ground_state": {"method": "r²SCAN", "program": "dft", "energy_above_hull_meV_per_atom": 159, "magnetic_order": "none"}, "notes_on_the_results": {"notes": ["The free electrons' plasma energy is 2.39 eV (3.0 along a, 2.2 along b and 1.8 along c). The plasmon is given for light polarised along a, where the crystal conducts best. That polarisation's ε₁ first rises through zero at 1.28 eV, but with an ε₂ of 15 that is too damped to count as a plasmon. The lowest zero that is sharp, or has little loss, is the plasmon at 17.28 eV.", "For light polarised along a, the ε₂ of the transitions between bands is already over 1 at 0.3 eV, the lowest energy that is looked at, so no onset is given. A clear window, in which it stays under 1 just above the plasmon, is looked for only where the plasmon lies under 5 eV.", "At 633 nm, by axis, ε is 3.7 + 13i along a, 8.9 + 30i along b and 8.8 + 29i along c. Depending on the polarisation, it reflects 42% along a, 57% along b and 56% along c, a contrast of 15 points.", "The absorption of a small sphere of it in water has no strong, clear peak between 0.5 and 5 eV, but rises to 55 μm² per μm³ by 5 eV. The sphere's plasmon needs ε₁ near −3.5 and a small ε₂.", "From 0.3 eV, the lowest energy that is looked at, to 1.28 eV, ε₁ is negative for one polarisation and positive for another, and that is the widest of several such stretches. But to count as hyperbolic it has to be larger in size than ε₂ in both, and no such range is 0.05 eV wide. Within that stretch it comes nearest at 0.66 eV, where ε is −18 + 40i along a, 8.0 + 17i along b and 9.3 + 39i along c."]}, "run_times": {"this_property": ["r²SCAN single point with independent-particle optics (14 atoms, 240 k-points, 120-point k-mesh for the optics, 214 bands, k·p interpolation between the k-points): 4.4 min on 4 vCPUs (Intel Xeon)."]}}